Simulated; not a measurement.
{"formula": "Ca2Bi2Se5", "space_group": "P-3m1", "property": "effective masses", "method": {"name": "r²SCAN+rVV10 without spin–orbit coupling or phonons, as the bare bands' conductivity masses, averaged over each edge's carriers at 300 K", "program": "The DFT code and BoltzTraP2 26.3.1", "known_error": "In our tests on two lead chalcogenides, of whose gaps spin–orbit coupling takes much, masses without it were about four times the measured ones or more."}, "notes": ["A carrier's mass is the harmonic mean over directions.", "The distance to the next band is the least at one k-point, among the states within 0.1 eV of the edge.", "A density-of-states mass gives the effective density of states at 300 K, and can lie under the conductivity mass where a band isn't parabolic.", "The remaining notes are on the crystal's structure and ground state.", "The ground state's two gaps alone don't show whether spin–orbit coupling has inverted the bands.", "Without spin–orbit coupling, the gap in r²SCAN+rVV10 of a compound of Pb, Bi or Po can be far wider than the real one, as it is in PbTe and Bi₂Te₃.", "With spin–orbit coupling a gap in r²SCAN+rVV10 is usually too narrow, unless the bands are inverted, so it needn't be nearer the real one than the gap without."], "caution": "Some of these results are doubtful; see the notes after them.", "structure": {"cell": {"a": 4.163, "c": 16.638}, "sites": [["Ca", "2d", "1/3", "2/3", 0.1027], ["Bi", "2c", 0, 0, 0.3227], ["Se", "1a", 0, 0, 0], ["Se", "2d", "1/3", "2/3", 0.4147], ["Se", "2d", "1/3", "2/3", 0.7955]], "relaxed_in": "r²SCAN+rVV10", "starting_structure": "a calculated one, made by putting other elements into a structure from the Materials Project or the Crystallography Open Database and relaxing it with the learned potential PET-OMat"}, "values": {"electron_mass_mₑ": 0.29, "electron_masses_by_direction_mₑ": {"in the ab plane": 0.21, "along c": 1.1}, "electron_density_of_states_mass_mₑ": 0.32, "effective_density_of_conduction_states_at_300_K_per_cm3": 4.6e+18, "conduction_bottom_at": "Γ", "distance_to_the_next_conduction_band_eV": 0.11, "hole_mass_mₑ": 0.79, "hole_masses_by_direction_mₑ": {"in the ab plane": 0.6, "along c": 2.0}, "hole_density_of_states_mass_mₑ": 0.69, "effective_density_of_valence_states_at_300_K_per_cm3": 1.4e+19, "valence_top_at": "Γ", "distance_to_the_next_valence_band_eV": 0.64}, "ground_state": {"method": "r²SCAN+rVV10", "program": "dft", "energy_above_hull_meV_per_atom": 15, "magnetic_order": "none"}, "notes_on_the_results": {"notes": ["Spin–orbit coupling, which is left out, takes much of HSE06's gap, so the real masses may be far from these, and even several times lighter."]}, "run_times": {"this_property": ["r²SCAN+rVV10 single point with band energies, 4 runs (9 atoms, 36 k-points): from 8 s (bands at 14 k-points) to 13 s (bands at 50 k-points) on 4 vCPUs (AMD EPYC), summing to 44 s.", "r²SCAN+rVV10 single point with band energies, 2 runs (9 atoms, 36 k-points, bands at 320 k-points): 11 to 14 s each on 16 vCPUs (AMD EPYC).", "BoltzTraP2, band interpolation and Boltzmann transport (9 atoms, 3 bands, 127 irreducible k-points): 13 s on 4 vCPUs (Intel Xeon).", "Together these used 10 vCPU-minutes."]}}